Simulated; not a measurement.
{"film": "amorphous In–Ga–Zn oxide (In:Ga:Zn = 1:1:2)", "defect": "an oxygen vacancy", "series": "Oxygen vacancies in amorphous In–Ga–Zn oxide (In:Ga:Zn = 1:1:2), from site to site", "method": "Plane-wave PAW DFT in our DFT code, at the one k-point (¼, ¼, ¼) and at the film's own fixed lattice. r²SCAN found the structures, with the middle of a smooth cutoff at 330 eV in the searches and then at 540 eV. HSE06, DD-PBE0 and HISS are single points at those structures, at 510 eV. DD-PBE0 has 1/ε∞ = 0.28 of exact exchange, by the film's calculated ε∞, and HISS is a double range-separated hybrid. An even number of electrons was relaxed without spin, and then tested for a lower magnetic state in r²SCAN, but in the hybrids only at saddles with a narrow gap. \"HSE06, relaxed\" is no single point, but has each structure converged again in HSE06. At each charge DFT relaxed starting structures about the site, and for a full shell that stayed there a learned potential proposed more. The lowest form at the site was taken, which needn't be the lowest in the cell. Where hops were searched, it then settled, step by step, into any lower minimum that it reaches with its electrons kept, either over less than 0.2 eV or, if that minimum is no hop away, by a way no higher than its lowest hop. Values are for the settled form unless they say otherwise. A vacancy lies at that O site of the perfect film which is left over when all O are matched to those by the least movement, so it can move while trapped electrons stay on some of the same metals. An ionised one often settles at another site, and its main level then includes that move. Annealing, which wasn't done, would let an ionised one find lower sites and the glass close up further about it, and so raise its levels. A formation energy has the Fermi level at the conduction edge, counts O from ½O₂ and H from ½H₂ at rest, and has Kumagai and Oba's correction for a charge's images. A level (q/q′) is the Fermi level at which those charges tie. Levels are counted from the same method's conduction edge in the perfect cell, with its atoms at rest, so a negative one is in the gap and a positive one in the band. That edge is at Γ, from a 2×2×2 mesh. Electrons that spread over more than a quarter of the atoms are the band's, and give no value. Atoms' shares and charges, lengths and harmonic wavenumbers are r²SCAN's. A free energy adds the ideal gas and three modes for each atom that comes or goes, and no other change in the film's vibrations or edges. To see whether the glass itself had relaxed, each full shell's form was undone, with any missing O put back in the best of up to 25 holes. A form one hop away wasn't, and may include such a gain. It's the end of one of the lowest few hops, and others may end lower. In, Ga and Zn count as bonded to O within 2.65, 2.35 and 2.5 Å, and to H within 2.45, 2.2 and 2.25. A bond to O is broken or made if it passes that by 0.15 Å on both sides. Coordinates are in Å from the O, the vacant site, the H or the middle of two H.", "film's_making": "The film is modelled by 8 cubic, periodic and stoichiometric cells of 162 atoms, with no surface and no hydrogen of their own. A learned potential cooled each from a melt, at 30 K/ps from 1,900 to 700 K, at no pressure. Most compositions were cooled more slowly, but those like this one then tend to crystallise. r²SCAN relaxed the cells to zero pressure, though a cube keeps a shear stress of about 1 GPa, and aged them: it put a vacancy (neutral, and +2) or a proton at each O, or a hydride beside each metal atom, relaxed, undid that and relaxed again, and kept any form that was over 0.04 eV lower with no O–O or metal–metal bond. A wider search can still find lower ones. A sputtered or ALD film isn't made so, and its structure may differ.", "known_errors": "At 34 sites r²SCAN's search was repeated with twice the effort and another seed. Of their 60 forms, 49 kept their energy within 0.05 eV. Seven came out lower, by up to 0.4 eV (about 30% of r²SCAN's gap), and four higher, by up to 0.75. Forms in five compositions were relaxed again in cells eight times as large, in r²SCAN at the lower cutoff and with no new search. Some bare vacancies then gave their electrons to the band, and fell by 0.4 to 1.5 eV (30% of r²SCAN's gap or more), so the small cell can hold forms that a film wouldn't. They were all three neutral ones whose filled level lay within 0.3 eV of the conduction edge, three of 13 from there to 0.7, and seven of nine at +1 within 0.6, but none of 13 deeper forms. With electrons kept at the defect, 39 levels moved by 0.05 eV (root mean square; 4% of that gap), and 81 formation energies by 0.06, but 20 others, in which more than five atoms move over 0.5 Å, by 0.18 (15%). At the same structures, 16 r²SCAN levels differed in VASP by 0.04 eV, and 40 formation energies by 0.07 (root mean squares; 3 and 5% of the gap). From each method's conduction edge, 29 levels lay on average 0.57 eV higher in r²SCAN than in the RPA with G₀W₀'s edge, and 0.40 higher in HSE06 (19 and 14% of G₀W₀'s gap). DD-PBE0's and HISS's differed from the RPA's by 2 and 5% of it (root mean squares), though their gaps are 17% wider. Where the ionised vacancy barely stays at its site, how far it settles depends on the search. ", "lab_check": "We found no measured thermodynamic level or formation energy of this defect in an amorphous film, so those and their trends with composition are unchecked. In crystalline ZnO, each method makes the vacancy deep, with no stable +1 charge, as is observed. Its filled level's depth there was 32% (1.0 eV) less than its absorption peak's energy in HSE06, which misses our bar of 0.8 eV, and 9 to 11% less in DD-PBE0 and HISS. With no bar set, 53 neutral vacancies' filled levels in amorphous InGaZnO₄ were compared with the mean optical depths of states in two sorts of transistor, which were put down to vacancies only by comparison with DFT. On average HSE06's were 17 and 31% too shallow, DD-PBE0's 36 and 13% too deep, and HISS's within 15%. HSE06's gap of amorphous InGaZnO₄ is 21% under measured ones, and DD-PBE0's and HISS's are 8 to 9% over.", "cell": {"atoms": "In18 Ga18 Zn36 O90", "side_Å": 12.73, "film's_density_g/cm³": 5.67}, "site": "cell 8, site 79 (Ga2Zn), an O that was chosen at random, apart from its cell's others", "that_O_in_the_perfect_film": {"its_metals_(and_how_many_O_each_has)": "Ga at 1.86 Å (4 O), Ga at 1.88 Å (4 O), Zn at 1.99 Å (4 O)", "Bader_charge_e": -1.32, "electron's_potential_energy_over_the_mean_at_O_eV": -0.26, "atoms_within_3.5_Å_xyz": "O 0.00 0.00 0.00; Ga 1.30 1.32 -0.13; Ga -0.47 -1.09 -1.46; Zn -1.00 -0.26 1.69; O 0.70 -0.29 -2.73; O 0.19 -2.75 -1.09; O 0.74 2.55 -1.35; O 2.91 0.64 -0.73; O 0.21 0.29 3.05; O -2.59 0.99 1.48; O -2.32 -1.28 -1.70; O -2.02 -1.87 1.59; Zn 2.40 -0.88 -1.94; O 1.90 2.25 1.36; Zn 1.48 -2.94 0.39"}, "cell's_gap_eV": {"r²SCAN": 1.32, "HSE06": 2.43, "DD-PBE0": 3.41, "HISS": 3.34, "HSE06, relaxed": 2.46}, "calculated_static_permittivity_in_the_correction": 11.5, "charges": [{"charge": "+2", "starting_structures": "27, of which 5 went to another place or bonding", "film's_change": {"furthest_move": "Zn by 1.18 Å", "move_over_0.5_Å": "3 Zn, 3 Ga and 4 O", "bonds_broken": "4 Zn–O", "bonds_made": "1 In–O, 2 Ga–O and 3 Zn–O"}, "atoms_within_3.5_Å_xyz": "Zn -1.22 -0.32 2.25; O 0.31 2.35 -1.30; O 0.08 -2.59 -1.28; Ga 1.87 2.19 -0.45; Ga -0.75 -1.47 -2.46; O 0.60 -0.25 -2.94; Zn 2.23 -0.79 -1.94; O -2.59 0.90 1.46; O 2.89 0.74 -0.85; Zn 1.38 -2.84 0.30; O -2.08 -1.88 1.76; O 0.09 0.43 3.32; O -2.51 -1.33 -1.85; O 2.01 2.43 1.35", "formation_energy_eV": {"r²SCAN": 3.99, "HSE06": 4.38, "DD-PBE0": 5.27, "HISS": 5.51, "HSE06, relaxed": 4.43}, "of_which_the_images'_correction_in_r²SCAN_eV": 0.49, "a_lower_form_one_hop_away": {"hop": "the vacancy moves", "barrier_in_r²SCAN_eV": 0.9, "formation_energy_eV": {"r²SCAN": 3.23, "HSE06": 3.45, "DD-PBE0": 4.32, "HISS": 4.48, "HSE06, relaxed": 3.53}}}, {"charge": "+1", "starting_structures": "4, of which 1 gave electrons to the conduction band", "trapped_electrons": {"of_the_highest_filled_level": "Ga with 3 O has 28% (and gains 0.50 e), Zn with 3 O has 13% (and gains 0.15 e)", "closest_of_those_metals": "Ga–Zn at 2.89 Å, against 3.30 in the perfect film"}, "has_settled_at_another_O_site": {"its_metals_(and_how_many_O_each_has)": "Ga at 1.86 Å (4 O), Zn at 1.90 Å (4 O), Ga at 1.93 Å (5 O)", "Bader_charge_e": -1.32, "electron's_potential_energy_over_the_mean_at_O_eV": 0.15}, "from_the_chosen_site_Å": 3.07, "film's_change": {"furthest_move": "O by 1.72 Å", "move_over_0.5_Å": "1 O", "bonds_broken": "1 Ga–O", "bonds_made": "1 Ga–O"}, "trapped_electrons'_Kohn–Sham_level_eV": {"r²SCAN": -0.66, "HSE06": -1.27, "DD-PBE0": -2.17, "HISS": -1.85, "HSE06, relaxed": -1.25}, "formation_energy_eV": {"r²SCAN": 4.02, "HSE06": 4.12, "DD-PBE0": 4.58, "HISS": 4.76, "HSE06, relaxed": 4.16}, "of_which_the_images'_correction_in_r²SCAN_eV": 0.13}, {"charge": "0", "starting_structures": "29, of which 7 gave electrons to the conduction band", "trapped_electrons": {"of_the_highest_filled_level": "Ga with 3 O has 23% (and gains 0.77 e), Zn with 3 O has 17% (and gains 0.35 e)", "closest_of_those_metals": "Ga–Zn at 2.47 Å, against 3.30 in the perfect film"}, "film's_change": {"furthest_move": "O by 1.68 Å", "move_over_0.5_Å": "1 O and 1 Zn", "bonds_broken": "1 Ga–O", "bonds_made": "1 Ga–O"}, "atoms_within_3.5_Å_xyz": "Zn -1.16 -0.20 0.91; O 0.43 0.74 1.45; Ga -0.68 -1.06 -1.35; Ga 1.46 1.55 0.11; O 0.64 -0.32 -2.66; O 0.64 2.46 -1.22; O 0.17 -2.71 -1.10; O 2.88 0.67 -0.64; Zn 2.31 -0.86 -1.82; O -2.59 1.05 1.48; O -2.01 -1.76 1.72; Zn 1.43 -2.95 0.39; Zn 0.62 1.63 -2.97; O -2.49 -1.45 -1.95", "trapped_electrons'_Kohn–Sham_level_eV": {"r²SCAN": -0.48, "HSE06": -1.09, "DD-PBE0": -1.96, "HISS": -1.58, "HSE06, relaxed": -1.13}, "formation_energy_eV": {"r²SCAN": 3.83, "HSE06": 3.69, "DD-PBE0": 3.74, "HISS": 4.01, "HSE06, relaxed": 3.69}, "a_lower_form_one_hop_away": {"hop": "the vacancy moves", "barrier_in_r²SCAN_eV": 1.58, "formation_energy_eV": {"r²SCAN": 3.22, "HSE06": 3.07, "DD-PBE0": 3.15, "HISS": 3.51, "HSE06, relaxed": 3.07}}}], "level_(+2/0)_from_the_conduction_edge_eV": {"r²SCAN": -0.08, "HSE06": -0.34, "DD-PBE0": -0.76, "HISS": -0.75, "HSE06, relaxed": -0.37}, "that_level_with_the_lower_forms_one_hop_away_eV": {"r²SCAN": 0.0, "HSE06": -0.19, "DD-PBE0": -0.58, "HISS": -0.48, "HSE06, relaxed": -0.23}, "stable_charge_at_the_conduction_edge,_before_any_hop": {"r²SCAN": "0", "HSE06": "0", "DD-PBE0": "0", "HISS": "0", "HSE06, relaxed": "0"}, "those_methods_agree_on_it": true, "repeats": [{"method": "r²SCAN in VASP 6.6.1, with its usual PAW potentials (In_d, Ga_d, Zn, O and H), at 600 eV and at the same k-point and structures. Where a filled level lies within 0.5 eV of the conduction edge, the lower of a singlet and a triplet is taken. A charged cell's PBEsol start warns of BRMIX, as it begins from neutral atoms. The gases, the alignment, the gap and the edge are VASP's own, the last two from a run at Γ alone.", "cell's_gap_eV": 1.27, "formation_energy_by_charge_eV": {"+2": 4.05, "0": 3.92}, "level_(+2/0)_from_the_conduction_edge_eV": -0.07}], "notes": ["At charge +2, the film doesn't go back once the defect is undone, but in r²SCAN stays 0.17 eV over where it began.", "At charge 0, the film doesn't go back once the defect is undone, but in r²SCAN stays 0.06 eV over where it began."], "note_on_the_runs": "A run of rough relaxations has up to four, with the time of all and the steps of the longest.", "run_times": ["rough r²SCAN relaxations of a search, in our DFT code, 46 runs (161 to 162 atoms): 45 to 731 s each on 8 vCPUs (AMD EPYC, Intel Xeon).", "relaxations with a learned potential, and not DFT, 2 runs (161 atoms): 3 to 5 s each on one shared H100.", "r²SCAN relaxation and single point, in our DFT code, 6 runs (161 to 162 atoms): 217 to 1,332 s each on 8 vCPUs (AMD EPYC, Intel Xeon).", "single points in HSE06, DD-PBE0, HISS, with the search for lower states, in our DFT code, 3 runs (161 to 162 atoms): 35 to 41 s each on one H200.", "HSE06 relaxation and single point, in our DFT code, 3 runs (161 to 162 atoms): 18 to 23 s each on one H200.", "rough r²SCAN relaxations of a search, in our DFT code, 2 runs (161 atoms): 295 to 316 s each on 4 vCPUs (AMD EPYC).", "single points in HSE06, DD-PBE0, HISS, with the search for lower states, in our DFT code (161 atoms): 161 s on one H100.", "HSE06 relaxation and single point, in our DFT code (161 atoms): 71 s on one H100.", "the molecule O₂ in each method, in our DFT code (2 atoms): 54 s on one H200.", "r²SCAN force constants by finite differences, in our DFT code (162 atoms): 339 s on 8 vCPUs (Intel Xeon).", "single points in r²SCAN, HSE06, DD-PBE0, HISS, with the search for lower states, in our DFT code (162 atoms): 154 s on one H200.", "single points in HSE06, with the search for lower states, in our DFT code (162 atoms): 38 s on one H200."]}